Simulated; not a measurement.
{"series": "added Br, on bare Al(110)", "what_changes": "the coverage", "about": "These values are gathered from the members' own records, and the series may have further members that aren't given here. A pair of members is compared in the methods that have both. The methods disagree on it if two put it in opposite orders, each by more than any stated margin, and it's otherwise too close to tell if one is within that margin. Signs are counted likewise. A percentage is null where the mean size is within the margin. Agreement between methods doesn't show that they're right.", "quantities": [{"quantity": "the mean energy of 1/2 Br₂(g) → Br(surface), in eV", "methods_and_checks": ["r²SCAN+rVV10, on the lowest structures that a search on learned potentials and DFT's relaxations found. A mean or a change counts from the starting surface. RPBE and rev-vdW-DF2 are single points on the r²SCAN+rVV10 structures and lattice, and of those only rev-vdW-DF2 has dispersion. The cell keeps the untreated lattice, so a modified layer can be strained. Energies have no zero-point, thermal or spin–orbit terms, and none is a barrier. Against measurements, r²SCAN+rVV10 overbound atoms on metals by a mean 12% of their bonds (28% for halogens), where RPBE erred by 5%, and its shifts of levels were off by 38%. Both missed our marks."], "members": [{"member": "1.1 per nm², or 1/8 for each (1×1) cell of the unreconstructed face", "note": "The added atoms lie on the surface, and break none of its back bonds.", "r²SCAN+rVV10": -2.21, "RPBE": -1.8, "rev-vdW-DF2": -2.03}, {"member": "2.2 per nm², or 1/4 for each (1×1) cell of the unreconstructed face", "note": "The added atoms lie on the surface, and break none of its back bonds.", "r²SCAN+rVV10": -2.19, "RPBE": -1.77, "rev-vdW-DF2": -2.01}, {"member": "4.4 per nm², or 1/2 for each (1×1) cell of the unreconstructed face", "note": "The added atoms lie on the surface, and break none of its back bonds.", "r²SCAN+rVV10": -2.18, "RPBE": -1.69, "rev-vdW-DF2": -1.99}, {"member": "6.7 per nm², or 3/4 for each (1×1) cell of the unreconstructed face", "note": "The added atoms lie on the surface, and break none of its back bonds.", "r²SCAN+rVV10": -2.15, "RPBE": -1.62, "rev-vdW-DF2": -1.96}, {"member": "8.9 per nm², or 1 for each (1×1) cell of the unreconstructed face", "note": "Back bonds broken in the cell: 7. Added atoms that lie beneath a neighbour: 2. Atoms other than H, N, O, S and halogens that lie over 1.2 Å from the starting places that they best match: 1 Al (up to 5.4 Å; 1 lifted by over 1.5 Å, and at most 3.9).", "r²SCAN+rVV10": -2.07, "RPBE": -1.59, "rev-vdW-DF2": -1.89}, {"member": "13.3 per nm², or 3/2 for each (1×1) cell of the unreconstructed face", "note": "Back bonds broken in the cell: 20. Added atoms that lie beneath a neighbour: 5. Atoms other than H, N, O, S and halogens that lie over 1.2 Å from the starting places that they best match: 3 Al (up to 5.6 Å; 3 lifted by over 1.5 Å, and at most 4.0).", "r²SCAN+rVV10": -1.99, "RPBE": -1.5, "rev-vdW-DF2": -1.84}, {"member": "17.8 per nm², or 2 for each (1×1) cell of the unreconstructed face", "note": "Back bonds broken in the cell: 26. Added atoms that lie beneath a neighbour: 5. Atoms other than H, N, O, S and halogens that lie over 1.2 Å from the starting places that they best match: 4 Al (up to 6.8 Å; 4 lifted by over 1.5 Å, and at most 6.6). Its own record lists a doubt.", "r²SCAN+rVV10": -1.96, "RPBE": -1.51, "rev-vdW-DF2": -1.82}], "agreement": {"margin": 0.03, "all methods": {"on_each_member's_sign": {"agree": 7, "disagree": 0}, "on_each_pair's_order": {"agree": 15, "disagree": 0, "too_close_to_tell": 6}}, "RPBE against r²SCAN+rVV10": {"on_each_member's_sign": {"agree": 7, "disagree": 0}, "on_each_pair's_order": {"agree": 15, "disagree": 0, "too_close_to_tell": 6}, "mean_difference": 0.467, "mean_absolute_difference_as_percent_of_the_mean_size": 22.2, "mean_absolute_difference_in_changes_between_members_as_percent_of_their_mean_size": 42.9}, "rev-vdW-DF2 against r²SCAN+rVV10": {"on_each_member's_sign": {"agree": 7, "disagree": 0}, "on_each_pair's_order": {"agree": 16, "disagree": 0, "too_close_to_tell": 5}, "mean_difference": 0.173, "mean_absolute_difference_as_percent_of_the_mean_size": 8.2, "mean_absolute_difference_in_changes_between_members_as_percent_of_their_mean_size": 18.3}}}, {"quantity": "the change of the work function, in eV", "methods_and_checks": [{"for": ["1.1 per nm², or 1/8 for each (1×1) cell of the unreconstructed face", "2.2 per nm², or 1/4 for each (1×1) cell of the unreconstructed face", "4.4 per nm², or 1/2 for each (1×1) cell of the unreconstructed face", "6.7 per nm², or 3/4 for each (1×1) cell of the unreconstructed face"], "about": "r²SCAN+rVV10, on the lowest structures that a search on learned potentials and DFT's relaxations found. A mean or a change counts from the starting surface. RPBE and rev-vdW-DF2 are single points on the r²SCAN+rVV10 structures and lattice, and of those only rev-vdW-DF2 has dispersion. The cell keeps the untreated lattice, so a modified layer can be strained. Energies have no zero-point, thermal or spin–orbit terms, and none is a barrier. Against measurements, r²SCAN+rVV10 overbound atoms on metals by a mean 12% of their bonds (28% for halogens), where RPBE erred by 5%, and its shifts of levels were off by 38%. Both missed our marks."}, {"for": ["8.9 per nm², or 1 for each (1×1) cell of the unreconstructed face", "13.3 per nm², or 3/2 for each (1×1) cell of the unreconstructed face", "17.8 per nm², or 2 for each (1×1) cell of the unreconstructed face"], "about": "r²SCAN+rVV10, on the lowest structures that a search on learned potentials and DFT's relaxations found. A mean or a change counts from the starting surface. RPBE and rev-vdW-DF2 are single points on the r²SCAN+rVV10 structures and lattice, and of those only rev-vdW-DF2 has dispersion. The cell keeps the untreated lattice, so a modified layer can be strained. Energies have no zero-point, thermal or spin–orbit terms, and none is a barrier. Against measurements, r²SCAN+rVV10 overbound atoms on metals by a mean 12% of their bonds (28% for halogens), where RPBE erred by 5%, and its shifts of levels were off by 38%. Both missed our marks. A rebuilt layer's shift of levels depends on the structure that its search ended in, which all the methods share. In 76 such layers a second search moved it by a mean 22% (0.24 eV) in r²SCAN+rVV10, and by up to 2 eV, with a change of sign. It moved 78 plain overlayers' shifts by a mean 4%, and seven of those by 0.05 to 0.5 eV."}], "members": [{"member": "1.1 per nm², or 1/8 for each (1×1) cell of the unreconstructed face", "r²SCAN+rVV10": 0.51, "RPBE": 0.5, "rev-vdW-DF2": 0.49}, {"member": "2.2 per nm², or 1/4 for each (1×1) cell of the unreconstructed face", "r²SCAN+rVV10": 0.88, "RPBE": 0.85, "rev-vdW-DF2": 0.84}, {"member": "4.4 per nm², or 1/2 for each (1×1) cell of the unreconstructed face", "r²SCAN+rVV10": 0.82, "RPBE": 0.79, "rev-vdW-DF2": 0.81}, {"member": "6.7 per nm², or 3/4 for each (1×1) cell of the unreconstructed face", "r²SCAN+rVV10": 0.83, "RPBE": 0.79, "rev-vdW-DF2": 0.83}, {"member": "8.9 per nm², or 1 for each (1×1) cell of the unreconstructed face", "r²SCAN+rVV10": 1.36, "RPBE": 1.32, "rev-vdW-DF2": 1.32}, {"member": "13.3 per nm², or 3/2 for each (1×1) cell of the unreconstructed face", "r²SCAN+rVV10": 1.38, "RPBE": 1.33, "rev-vdW-DF2": 1.33}, {"member": "17.8 per nm², or 2 for each (1×1) cell of the unreconstructed face", "note": "Its own record lists a doubt.", "r²SCAN+rVV10": 1.36, "RPBE": 1.33, "rev-vdW-DF2": 1.32}], "agreement": {"margin": 0.03, "all methods": {"on_each_member's_sign": {"agree": 7, "disagree": 0}, "on_each_pair's_order": {"agree": 15, "disagree": 0, "too_close_to_tell": 6}}, "RPBE against r²SCAN+rVV10": {"on_each_member's_sign": {"agree": 7, "disagree": 0}, "on_each_pair's_order": {"agree": 17, "disagree": 0, "too_close_to_tell": 4}, "mean_difference": -0.0329, "mean_absolute_difference_as_percent_of_the_mean_size": 3.2, "mean_absolute_difference_in_changes_between_members_as_percent_of_their_mean_size": 3.6}, "rev-vdW-DF2 against r²SCAN+rVV10": {"on_each_member's_sign": {"agree": 7, "disagree": 0}, "on_each_pair's_order": {"agree": 15, "disagree": 0, "too_close_to_tell": 6}, "mean_difference": -0.0286, "mean_absolute_difference_as_percent_of_the_mean_size": 2.8, "mean_absolute_difference_in_changes_between_members_as_percent_of_their_mean_size": 5.5}}}, {"quantity": "the energy to take off AlBr(g), in eV", "methods_and_checks": ["r²SCAN+rVV10. Each value is one local removal from the lowest structure that a search found, with ligands from within 5 Å. What stays behind was only relaxed, so a value is an upper bound, and can jump by several eV between members with the atom that was within reach and how well its hole heals. All the methods share those structures, so their agreement doesn't make such a jump a trend in etching. None has been checked against a measurement. RPBE and rev-vdW-DF2 are single points on the r²SCAN+rVV10 structures and lattice, and of those only rev-vdW-DF2 has dispersion. The cell keeps the untreated lattice, so a modified layer can be strained. Energies have no zero-point, thermal or spin–orbit terms, and none is a barrier."], "members": [{"member": "1.1 per nm², or 1/8 for each (1×1) cell of the unreconstructed face", "note": "Bonds cut: 7 Al–Al. It had 1 of its 1 ligand already.", "r²SCAN+rVV10": 2.62, "RPBE": 1.76, "rev-vdW-DF2": 2.1}, {"member": "2.2 per nm², or 1/4 for each (1×1) cell of the unreconstructed face", "note": "Bonds cut: 7 Al–Al. It had 1 of its 1 ligand already.", "r²SCAN+rVV10": 2.61, "RPBE": 1.71, "rev-vdW-DF2": 2.09}, {"member": "4.4 per nm², or 1/2 for each (1×1) cell of the unreconstructed face", "note": "Bonds cut: 7 Al–Al and 1 Al–Br. It had 1 of its 1 ligand already.", "r²SCAN+rVV10": 2.59, "RPBE": 1.58, "rev-vdW-DF2": 2.07}, {"member": "6.7 per nm², or 3/4 for each (1×1) cell of the unreconstructed face", "note": "Bonds cut: 7 Al–Al and 2 Al–Br. It had 1 of its 1 ligand already.", "r²SCAN+rVV10": 2.65, "RPBE": 1.5, "rev-vdW-DF2": 2.08}, {"member": "8.9 per nm², or 1 for each (1×1) cell of the unreconstructed face", "note": "Bonds cut: 7 Al–Al and 1 Al–Br. It had 1 of its 1 ligand already.", "r²SCAN+rVV10": 2.44, "RPBE": 1.38, "rev-vdW-DF2": 1.84}, {"member": "13.3 per nm², or 3/2 for each (1×1) cell of the unreconstructed face", "note": "Bonds cut: 3 Al–Br. It had 1 of its 1 ligand already.", "r²SCAN+rVV10": 2.72, "RPBE": 1.8, "rev-vdW-DF2": 2.19}, {"member": "17.8 per nm², or 2 for each (1×1) cell of the unreconstructed face", "note": "Bonds cut: 3 Al–Br. It had 1 of its 1 ligand already. Its own record lists a doubt.", "r²SCAN+rVV10": 2.57, "RPBE": 1.97, "rev-vdW-DF2": 2.17}], "agreement": {"margin": 0.03, "all methods": {"on_each_member's_sign": {"agree": 7, "disagree": 0}, "on_each_pair's_order": {"agree": 10, "disagree": 6, "too_close_to_tell": 5}}, "RPBE against r²SCAN+rVV10": {"on_each_member's_sign": {"agree": 7, "disagree": 0}, "on_each_pair's_order": {"agree": 10, "disagree": 6, "too_close_to_tell": 5}, "mean_difference": -0.929, "mean_absolute_difference_as_percent_of_the_mean_size": 35.7, "mean_absolute_difference_in_changes_between_members_as_percent_of_their_mean_size": 209.7}, "rev-vdW-DF2 against r²SCAN+rVV10": {"on_each_member's_sign": {"agree": 7, "disagree": 0}, "on_each_pair's_order": {"agree": 10, "disagree": 3, "too_close_to_tell": 8}, "mean_difference": -0.523, "mean_absolute_difference_as_percent_of_the_mean_size": 20.1, "mean_absolute_difference_in_changes_between_members_as_percent_of_their_mean_size": 68.9}}}, {"quantity": "the energy to take off AlBr₃(g), in eV", "methods_and_checks": ["r²SCAN+rVV10. Each value is one local removal from the lowest structure that a search found, with ligands from within 5 Å. What stays behind was only relaxed, so a value is an upper bound, and can jump by several eV between members with the atom that was within reach and how well its hole heals. All the methods share those structures, so their agreement doesn't make such a jump a trend in etching. None has been checked against a measurement. RPBE and rev-vdW-DF2 are single points on the r²SCAN+rVV10 structures and lattice, and of those only rev-vdW-DF2 has dispersion. The cell keeps the untreated lattice, so a modified layer can be strained. Energies have no zero-point, thermal or spin–orbit terms, and none is a barrier."], "members": [{"member": "4.4 per nm², or 1/2 for each (1×1) cell of the unreconstructed face", "note": "Bonds cut: 7 Al–Al and 4 Al–Br. It had 1 of its 3 ligands, and took 2 from other atoms.", "r²SCAN+rVV10": 2.02, "RPBE": 0.77, "rev-vdW-DF2": 1.75}, {"member": "6.7 per nm², or 3/4 for each (1×1) cell of the unreconstructed face", "note": "Bonds cut: 7 Al–Al and 4 Al–Br. It had 1 of its 3 ligands, and took 2 from other atoms. With the rest in its lowest known form it would be 1.87 eV in r²SCAN+rVV10.", "r²SCAN+rVV10": 2.02, "RPBE": 0.51, "rev-vdW-DF2": 1.72}, {"member": "8.9 per nm², or 1 for each (1×1) cell of the unreconstructed face", "note": "Bonds cut: 2 Al–Br. It had 3 of its 3 ligands already.", "r²SCAN+rVV10": 1.28, "RPBE": 0.22, "rev-vdW-DF2": 1.19}, {"member": "13.3 per nm², or 3/2 for each (1×1) cell of the unreconstructed face", "note": "Bonds cut: 1 Al–Br. It had 3 of its 3 ligands already.", "r²SCAN+rVV10": 1.18, "RPBE": -0.32, "rev-vdW-DF2": 1.08}, {"member": "17.8 per nm², or 2 for each (1×1) cell of the unreconstructed face", "note": "Bonds cut: 2 Al–Br. It had 3 of its 3 ligands already. Its own record lists a doubt.", "r²SCAN+rVV10": 0.97, "RPBE": -0.21, "rev-vdW-DF2": 0.86}], "agreement": {"margin": 0.03, "all methods": {"on_each_member's_sign": {"agree": 3, "disagree": 2}, "on_each_pair's_order": {"agree": 8, "disagree": 1, "too_close_to_tell": 1}}, "RPBE against r²SCAN+rVV10": {"on_each_member's_sign": {"agree": 3, "disagree": 2}, "on_each_pair's_order": {"agree": 8, "disagree": 1, "too_close_to_tell": 1}, "mean_difference": -1.3, "mean_absolute_difference_as_percent_of_the_mean_size": 87.0, "mean_absolute_difference_in_changes_between_members_as_percent_of_their_mean_size": 41.5}, "rev-vdW-DF2 against r²SCAN+rVV10": {"on_each_member's_sign": {"agree": 5, "disagree": 0}, "on_each_pair's_order": {"agree": 9, "disagree": 0, "too_close_to_tell": 1}, "mean_difference": -0.174, "mean_absolute_difference_as_percent_of_the_mean_size": 11.6, "mean_absolute_difference_in_changes_between_members_as_percent_of_their_mean_size": 20.1}}}]}